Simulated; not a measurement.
{"title": "SiH₃* + H* → SiH₂* + H₂(g), at two bonded surface atoms (In–H and N–SiH₃) on InN(10-10)", "sort": "elimination from an adsorbed fragment", "process": "epitaxy on InN from the vapour, or its doping, pretreatment or contamination", "equation": "SiH₃* + H* → SiH₂* + H₂(g)", "surface": "InN(10-10): the unreconstructed m-plane. It is clean but for the reacting site. The site is two bonded surface atoms (In and N), of which the first bears H and the second SiH₃. In the equation, * marks a group on the surface.", "series": [{"series": "elimination from an adsorbed fragment, as the crystal changes (reaction: SiH₃* + H* → SiH₂* + H₂(g); face: (10-10); cover of the other sites: none; site: two bonded surface atoms; group's atom: the anion)", "what_changes": "the crystal", "here": "InN, at two bonded surface atoms (In–H and N–SiH₃)"}, {"series": "elimination from an adsorbed fragment, as the reaction changes (crystal: InN; face: (10-10); cover of the other sites: none; site: two bonded surface atoms; group's atom: the anion)", "what_changes": "the reaction", "here": "SiH₃* + H* → SiH₂* + H₂(g), at two bonded surface atoms (In–H and N–SiH₃)"}], "method": {"slab": "The slab has 6 atomic layers, and was built at the bulk's r²SCAN+rVV10 lattice constants. Its lowest two layers are held, as is the underside's ending of H. The top's reconstruction and cover were chosen, and weren't tested against others. For this record DFT relaxed all but the 48 held atoms of the slab's 117 (In₄₈SiN₄₈H₂₀), in a periodic cell of 14.15 by 11.41 Å at 90° (1.61 nm²) that is 25 Å high.", "dft": "Plane-wave PAW DFT in our DFT code, with a cutoff of 510 eV (around which the plane waves fade out), a 2×2 mesh of k-points shifted from Γ by 0.5 and 0.5 of a step, Gaussian smearing of 0.02 eV and a dipole correction. Each gas is one molecule in a box, at the same cutoff. Structures were converged on r²SCAN+rVV10's own forces, to 0.03 eV/Å unless a doubt says otherwise, by our optimiser, in which a learned potential only chooses the next point. Each energy is then a single point with a search for lower electronic states, magnetic ones included. The values in HSE06-D3(BJ), rev-vdW-DF2 and RPBE are such single points on r²SCAN+rVV10's structures, and not those methods' own minima or saddles. RPBE has no dispersion term, so can put a state that dispersion binds, as it does a large adsorbed molecule, far too high.", "search": "Paths were searched with the potential PET-MAD (PET-MAD-S 1.6, learned from r²SCAN without spin), with D3(BJ) added. From 3 choices of reacting atoms it relaxed 102 poses with the bonds half made, tried to climb from 8 of them to saddles, and drove the bonds from 10 other starts, and found 14 paths, repeats included. 2 of the lowest paths were then tried in DFT. The record gives one that runs downhill from the gas if there is one, and otherwise the lowest, preferring those without side reactions. A lower path, or another reaction altogether, may exist.", "zero_point_terms": "They are harmonic, from the vibrations of 10 atoms at and around the reacting bonds, with all the others held. Each is for r²SCAN+rVV10's own states, and needn't suit a method whose value is between others."}, "known_errors": ["This sort of step hasn't been checked against measurements. Where 17 of our saddles' energies from the gas were set against experiments, mostly for small molecules on silicon and metals, r²SCAN+rVV10 was off by 0.38 eV on average (70% of their mean size), and too low in 16. On the same structures the error was 0.30 eV (55%) in rev-vdW-DF2, 0.28 eV (51%) in RPBE.", "In 94 random steps of this kind, a second search with two to four times the tries found a path more than 0.1 eV lower, or one with no barrier, in 6, where barriers averaged 1.0 eV. Six slower ones hadn't ended, and neither search can find a mechanism that wasn't among its routes.", "On our structures, mostly of non-metals, VASP's single points repeated 133 of r²SCAN+rVV10's barriers to 0.008 eV on average (1% of their mean size), and 159 reaction energies to 0.012 eV (1%). A finer k-mesh moved such values by under 0.01 eV on average (under 1%), and by 0.17 eV at most.", "Energies are electronic ones, extrapolated to no smearing, with no zero-point, thermal or entropy terms and no spin–orbit coupling. They hold for this slab and coverage, and the slab's size wasn't varied for this case."], "doubts": ["Some of these results are doubtful; see the notes after them."], "reacting_bonds": {"site_and_mechanism": "the group's H leaves with the other site's H", "bonds_to_form": ["H116–H113"], "bonds_to_break": ["Si114–H116", "In2–H113"]}, "outcome": "No saddle was found. The path rose to a shallow minimum 1.97 eV above its start. So as far as it was followed, the step needs only the rise to the products apart. The rest of the way to the gas wasn't calculated.", "values": [{"quantity": "rise with no saddle", "definition": "The energy of the products apart less that of the surface before the step. r²SCAN+rVV10 found no saddle on the way. The other methods didn't test for one.", "eV": {"r²SCAN+rVV10": 2.17, "HSE06-D3(BJ)": 2.24, "rev-vdW-DF2": 1.87, "RPBE": 1.73}, "agreement": "The slab's 3 methods with dispersion span 0.37 eV, or 17% of r²SCAN+rVV10's value.", "zero_point_term_to_add_eV": {"r²SCAN+rVV10": -0.17}}, {"quantity": "reaction energy", "definition": "The energy of the products apart less that of the surface before the step. It's negative where the step releases energy. The surface after was relaxed from this path's end, and may not be in its lowest form.", "eV": {"r²SCAN+rVV10": 2.17, "HSE06-D3(BJ)": 2.24, "rev-vdW-DF2": 1.87, "RPBE": 1.73}, "agreement": "The slab's 3 methods with dispersion agree on the sign, and span 0.37 eV, or 17% of r²SCAN+rVV10's value. RPBE, without dispersion, has the same sign as r²SCAN+rVV10.", "zero_point_term_to_add_eV": {"r²SCAN+rVV10": -0.17}}, {"quantity": "reaction energy to the lowest product found", "definition": "The same equation's energy, to the lowest product of a separate search over sites and conformers, which a learned potential proposed and DFT relaxed. No path to that product was calculated. This case's series take this value. Its route or site, before it relaxed: the group's H leaves with the other site's H. In it In2 is bonded to N22, N23 and N6; Si114 is bonded to H117, H115, N6 and In10.", "eV": {"r²SCAN+rVV10": 1.02, "HSE06-D3(BJ)": 1.07, "rev-vdW-DF2": 0.79, "RPBE": 0.59}, "agreement": "The slab's 3 methods with dispersion agree on the sign, and span 0.28 eV, or 27% of r²SCAN+rVV10's value. RPBE, without dispersion, has the same sign as r²SCAN+rVV10."}, {"quantity": "reaction energy before anything leaves", "definition": "The energy of the path's end less that of the surface before the step.", "eV": {"r²SCAN+rVV10": 1.97, "HSE06-D3(BJ)": 2.02, "rev-vdW-DF2": 1.74, "RPBE": 1.73}, "agreement": "The slab's 3 methods with dispersion agree on the sign, and span 0.28 eV, or 14% of r²SCAN+rVV10's value. RPBE, without dispersion, has the same sign as r²SCAN+rVV10.", "zero_point_term_to_add_eV": {"r²SCAN+rVV10": -0.08}}, {"quantity": "desorption energy of what leaves", "definition": "The energy of the products apart less that of the path's end. It includes the surface's relaxation afterwards, and no barrier to it was searched for.", "eV": {"r²SCAN+rVV10": 0.2, "HSE06-D3(BJ)": 0.22, "rev-vdW-DF2": 0.13, "RPBE": 0.0}, "agreement": "The slab's 3 methods with dispersion agree on the sign, and span 0.09 eV, or 45% of r²SCAN+rVV10's value.", "zero_point_term_to_add_eV": {"r²SCAN+rVV10": -0.1}}], "states": {"about": "All of these are r²SCAN+rVV10's, unless a key names another method. An atom's number is its place in the cell, and a bonded neighbour is any atom within about 1.3 times the sum of the covalent radii, which at a saddle can be a mere contact. Energies count from the surface before the step, with any arriving gas far away. Stiff vibrations are the harmonic ones above 1300 cm⁻¹, of the atoms around the reacting bonds alone. A slab's gap and edges are those of the whole thin slab at its k-points, surface states and underside included, so they aren't the material's own. Those points omit Γ, so they can overstate even the slab's gap, and serve only to compare states. Where a molecule has no bound empty level, its LUMO is a state of its box. The dipole is the whole cell's, and is positive where its positive end is on top.", "in_order": [{"state": "the surface before the step", "is": "a minimum", "energy_eV": 0.0, "lengths_Å": {"H116–H113": 4.85, "Si114–H116": 1.55, "In2–H113": 1.73}, "stiff_vibrations_per_cm": [1768, 1831, 2216, 2224], "bonded_neighbours_Å": {"In2": "H113 1.73, N23 2.17, N22 2.17, N6 2.25", "H113": "In2 1.73", "Si114": "H117 1.48, H115 1.48, H116 1.55, N6 1.72", "H116": "Si114 1.55, In10 2.18"}, "bader_charges_e": {"In2": 1.43, "H113": -0.35, "Si114": 2.87, "H116": -0.7}, "gap_eV": {"r²SCAN+rVV10": 1.18, "HSE06-D3(BJ)": 1.83}, "band_edges_from_the_vacuum_eV": {"r²SCAN+rVV10": {"highest_filled": -5.41, "lowest_empty": -4.23}, "HSE06-D3(BJ)": {"highest_filled": -5.77, "lowest_empty": -3.95}}, "dipole_e_Å": 0.47}, {"state": "the path's start", "is": "a minimum", "energy_eV": 0.0, "lengths_Å": {"H116–H113": 3.29, "Si114–H116": 1.48, "In2–H113": 1.73}, "other_bonds_since_the_reactants": "In10–H115 formed, and In10–H116 parted"}, {"state": "the path's end", "is": "a minimum", "energy_eV": 1.97, "lengths_Å": {"H116–H113": 0.77, "Si114–H116": 2.77, "In2–H113": 2.45}, "stiff_vibrations_per_cm": [1578, 1910, 3998], "bonded_neighbours_Å": {"In2": "N22 2.10, N23 2.10, N6 2.12", "H113": "H116 0.77", "Si114": "H117 1.54, H115 1.61, N6 1.82, In10 3.18", "H116": "H113 0.77"}, "bader_charges_e": {"In2": 1.51, "H113": -0.06, "Si114": 1.62, "H116": 0.04}, "gap_eV": {"r²SCAN+rVV10": 0.67, "HSE06-D3(BJ)": 1.14}, "dipole_e_Å": 0.38, "other_bonds_since_the_reactants": "In10–H115 formed, and In10–H116 parted"}, {"state": "the surface after the step", "is": "a minimum", "stiff_vibrations_per_cm": [1542, 1889], "bonded_neighbours_Å": {"In2": "N23 2.09, N22 2.10, N6 2.11", "Si114": "H117 1.54, H115 1.63, N6 1.84, In10 3.18"}, "bader_charges_e": {"In2": 1.49, "Si114": 1.59}, "gap_eV": {"r²SCAN+rVV10": 0.56, "HSE06-D3(BJ)": 1.04}, "band_edges_from_the_vacuum_eV": {"r²SCAN+rVV10": {"highest_filled": -5.04, "lowest_empty": -4.48}, "HSE06-D3(BJ)": {"highest_filled": -5.27, "lowest_empty": -4.23}}, "dipole_e_Å": 0.29, "other_bonds_since_the_reactants": "In10–H115 formed"}, {"state": "the leaving gas", "is": "a molecule of H₂", "lengths_Å": {"H116–H113": 0.74}, "stiff_vibrations_per_cm": [4431], "bonded_neighbours_Å": {"H113": "H116 0.74", "H116": "H113 0.74"}, "bader_charges_e": {"H113": 0.0, "H116": 0.0}, "homo_lumo_gap_eV": {"r²SCAN+rVV10": 10.91, "HSE06-D3(BJ)": 11.48}}]}, "structures": {"about": "Positions in Å of the reacting groups and the atoms that hold them, with the vacuum along +z. The slab is periodic in its plane, so two bonded atoms may be printed a cell apart. The minima and saddles are r²SCAN+rVV10's.", "the path's start": "In2 5.31 2.78 14.98; N6 5.31 5.03 14.85; In10 5.31 8.67 14.62; N22 3.60 2.16 13.81; N23 7.02 2.16 13.81; H113 5.31 2.45 16.68; Si114 5.31 5.73 16.42; H115 5.31 7.27 16.30; H116 6.53 5.45 17.21; H117 4.08 5.46 17.21", "the path's end": "In2 5.31 2.97 14.61; N6 5.29 5.07 14.85; In10 5.31 8.56 14.85; N22 3.57 2.11 13.81; N23 7.05 2.12 13.80; H113 5.44 2.42 16.99; Si114 5.20 5.84 16.50; H115 5.97 7.24 16.29; H116 5.45 3.16 17.16; H117 3.85 6.57 16.44"}, "notes_on_the_results": {"doubts": ["This path's product lies 1.1 eV above the lowest that was found in r²SCAN+rVV10, so the rise to it is this path's alone, and the step's may be far lower."]}, "run_times": ["relaxations with the learned potential PET-MAD and D3(BJ) (117 atoms): 28 s on 8 vCPUs (Intel Xeon).", "search for the step's paths with the learned potential PET-MAD and D3(BJ) (117 atoms): 3,070 s on 16 vCPUs (AMD EPYC).", "r²SCAN+rVV10 relaxation in our DFT code, with the learned potential PET-MAD choosing the steps, 4 runs (115 to 117 atoms): 126 to 437 s each on 16 vCPUs (AMD EPYC, Intel Xeon).", "r²SCAN+rVV10 single point in our DFT code, with a search for lower electronic states, 8 runs (115 to 117 atoms): 191 to 1,963 s each on 16 vCPUs (AMD EPYC, AMD EPYC 9755, Intel Xeon, Intel Xeon 6975P-C).", "r²SCAN+rVV10 search for saddles and their ends in our DFT code, with the learned potential PET-MAD choosing the steps (117 atoms): 7,265 s on 16 vCPUs (Intel Xeon).", "search for the lowest product with the learned potential PET-MAD and D3(BJ) (117 atoms): 240 s on 16 vCPUs (AMD EPYC).", "r²SCAN+rVV10 relaxation of a molecule in our DFT code, with the learned potential PET-MAD choosing the steps (2 atoms): 22 s on 8 vCPUs (Intel Xeon).", "r²SCAN+rVV10 single point of a molecule in our DFT code, with a search for lower electronic states (2 atoms): 48 s on 8 vCPUs (Intel Xeon).", "rev-vdW-DF2 single point in our DFT code, with a search for lower electronic states, 2 runs (115 to 117 atoms): 196 to 272 s each on 16 vCPUs (AMD EPYC 9755, Intel Xeon).", "RPBE single point in our DFT code, with a search for lower electronic states, 2 runs (115 to 117 atoms): 164 to 248 s each on 16 vCPUs (AMD EPYC, AMD EPYC 9755).", "HSE06-D3(BJ) single point in our DFT code, with a search for lower electronic states, 2 runs (115 to 117 atoms): 29 to 30 s each on one H100.", "rev-vdW-DF2 single point of a molecule in our DFT code, with a search for lower electronic states (2 atoms): 13 s on 8 vCPUs (Intel Xeon).", "RPBE single point of a molecule in our DFT code, with a search for lower electronic states (2 atoms): 9 s on 8 vCPUs (Intel Xeon).", "HSE06-D3(BJ) single point of a molecule in our DFT code, with a search for lower electronic states (2 atoms): 13 s on 8 vCPUs (Intel Xeon).", "rev-vdW-DF2 single points on 2 structures in our DFT code, with a search for lower electronic states (117 atoms): 489 s on 16 vCPUs (Intel Xeon 6975P-C).", "RPBE single points on 2 structures in our DFT code, with a search for lower electronic states (117 atoms): 735 s on 16 vCPUs (Intel Xeon).", "HSE06-D3(BJ) single points on 2 structures in our DFT code, with a search for lower electronic states (117 atoms): 50 s on one H100.", "r²SCAN+rVV10 force constants by finite differences in our DFT code, 3 runs (115 to 117 atoms): 683 to 2,794 s each on 16 vCPUs (AMD EPYC, Intel Xeon).", "r²SCAN+rVV10 force constants by finite differences in our DFT code (2 atoms): 32 s on 8 vCPUs (Intel Xeon)."]}